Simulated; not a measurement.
{"formula": "AgAl6", "space_group": "R-3", "property": "relaxed structure and formation energy", "method": {"name": "r²SCAN", "program": "dft", "known_error": "On alloys and other crystals with few anions or none in our tests, it missed measured formation enthalpies by 0.05 eV per atom and volumes by 1.5% on average. Its competing phases and elements may have used any of our builds. Put on one zero, their energies agreed within 0.13 meV per atom in nine of ten, but about one magnetic run in fifty ended in another state."}, "notes": ["A learned potential took the relaxation's first steps, and DFT finished it. No distortion of lower symmetry was looked for, except any that an order of spins or orbitals brings, so the crystal may be unstable against one.", "The hull is built from a list of measured and predicted phases of these elements, in the same method. Most of those were relaxed by a learned potential and then loosely by DFT, which in a few left the potential's cell as it was.", "In our tests the cohesive energies of 22 transition metals missed by 0.4 eV per atom on average, and a compound carries its elements' errors in proportion.", "The states at the Fermi level are averaged over about 0.1 eV.", "The formation energy is relative to fcc Ag and fcc Al."], "caution": "Some of these results are doubtful; see the notes after them.", "values": {"formation_energy_eV_per_atom": 0.033, "energy_above_hull_meV_per_atom": 45, "cohesive_energy_eV_per_atom": 3.46, "band_gap_eV": 0.0, "states_at_fermi_level_per_eV_per_atom": 0.34, "unenhanced_sommerfeld_coefficient_mJ_per_K2_per_mol_of_atoms": 0.79, "density_g_per_cm3": 3.94, "volume_Å3_per_atom": 16.24, "magnetic_order": "none", "dimensions_of_bonding": 3, "is_polar": false, "nearest_neighbours_Å": {"Al–Al": 2.81, "Ag–Al": 2.84}, "neighbours": {"Ag": "12 Al (6 at 2.84 and 6 at 2.85 Å) [cuboctahedron]", "Al": "10 Al at 2.81 to 2.87 Å and 2 Ag at 2.84 and 2.85 Å [cuboctahedron]"}, "lowest_mixture_of_other_formulas": [{"formula": "Al", "share_of_atoms": 0.714}, {"formula": "AgAl", "space_group": "Pmmn", "share_of_atoms": 0.286, "formation_energy_eV_per_atom": -0.043, "structure_is_from": "Alexandria"}], "energy_above_that_mixture_meV_per_atom": 45}, "structure": {"cell": {"a": 7.516, "c": 6.97}, "sites": [["Ag", "3a", 0, 0, 0], ["Al", "18f", 0.0485, 0.2377, 0.6643]], "relaxed_in": "r²SCAN", "before_relaxation": {"source": "a calculated one from the Alexandria database", "space_group": "R-3", "cell": {"a": 7.514, "c": 7.215}, "sites": [["Ag", "3a", 0, 0, 0], ["Al", "18f", 0.047, 0.2355, 0.6626]]}}, "notes_on_the_results": {"notes": ["Another structure of this formula, one from Alexandria in space group R-3m, lies 33 meV per atom below the crystal. That structure has a formation energy of 0.000 eV per atom and 16.1 Å³ per atom, and is listed with 7 atoms in its primitive cell. On its own mesh of k-points, that structure's gap is zero in r²SCAN.", "No moments survive from a start with parallel spins."]}, "run_times": {"relaxation_and_ground_state": ["The learned potential PET-MAD, first guess at the structure, which DFT may not use (7 atoms): 11 s on 4 vCPUs (Intel Xeon).", "r²SCAN single point, 4 runs (7 atoms): from 11 s (100 k-points, spin-polarised) to 20 s (10×10×10 k-mesh) on 4 vCPUs (Intel Xeon), summing to 61 s.", "r²SCAN relaxation, 2 runs (7 atoms): 7 s (325 k-points, 8 steps) and 7 s (10×10×10 k-mesh, 5 steps) on 16 vCPUs (AMD EPYC).", "r²SCAN single point with band energies (7 atoms, 432 k-points, bands at 408 k-points): 4 s on 16 vCPUs (AMD EPYC).", "Together these used 9.6 vCPU-minutes."]}}